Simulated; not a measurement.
{"formula": "NdCrS3", "space_group": "Pnma", "property": "infrared spectrum", "method": {"name": "r²SCAN, from the harmonic vibrations at Γ and the Born charges, with those charges from Berry phases, and with the electronic permittivity in PBEsol+U (U = 2.8 eV on Cr)", "program": "our DFT code", "known_error": "In our tests of r²SCAN on 200 measured infrared and Raman lines of 41 crystals, half of the frequencies were within 1.6% and nine in ten within 7%, soft ones worst, but no intensity was compared with a measurement; none of those tests used our PAW files with 4f in the core or was on a magnet."}, "notes": ["By symmetry, the optical modes are 10Ag + 5B1g + 10B2g + 5B3g, seen in Raman spectra alone; 9B1u + 4B2u + 9B3u, seen in infrared spectra alone; and 5Au, seen in neither.", "Only a few kinds of bond are examined in naming a mode's motion, so it may also stretch others.", "The lines are at their harmonic, transverse frequencies. Stability away from Γ wasn't calculated. Intensities are areas, averaged over directions and for a mole of the formula as it's written. A relative one has the largest as 100, and is null where symmetry forbids the line. Brackets give the direction of the field that is absorbed. Only the main shares of the kinetic energy are given.", "The remaining notes are on the crystal's structure and ground state.", "The measured crystal that matches it was made under high pressure, and may be only metastable at normal pressure.", "Nd is calculated as trivalent, with its 4f electrons held in the core, so their moment and levels are left out. Its PAW file is pslibrary's, regenerated with an added f projector that was set by agreement with VASP.", "r²SCAN can choose the wrong magnetic order, or give one to a crystal that really has none."], "caution": "Some of these results are doubtful; see the notes after them.", "structure": {"cell": {"a": 7.729, "b": 3.777, "c": 13.154}, "sites": [["Nd", "4c", 0.0907, 0.25, 0.171], ["Cr", "4c", 0.3452, 0.25, 0.9484], ["S", "4c", 0.1955, 0.25, 0.7899], ["S", "4c", 0.3374, 0.25, 0.5047], ["S", "4c", 0.4831, 0.25, 0.1097]], "relaxed_in": "r²SCAN", "starting_structure": "a measured one from the Crystallography Open Database"}, "values": {"infrared_active_lines": 22, "strongest_line_cm-1": 243, "its_intensity_km_per_mol": 483, "total_intensity_km_per_mol": 2233, "highest_polar_longitudinal_frequency_cm-1": 380, "lines": [{"frequency_cm-1": 66, "symmetry": "Ag", "relative_intensity": null, "raman_active": true, "kinetic_energy": "Nd 91%"}, {"frequency_cm-1": 73, "symmetry": "B1g", "relative_intensity": null, "raman_active": true, "kinetic_energy": "Nd 88%"}, {"frequency_cm-1": 79, "symmetry": "Au", "relative_intensity": null, "raman_active": false, "kinetic_energy": "Nd 52%, S 27%, Cr 22%"}, {"frequency_cm-1": 83, "symmetry": "B1u (∥ c)", "relative_intensity": 0, "raman_active": false, "kinetic_energy": "S 42%, Cr 34%, Nd 24%"}, {"frequency_cm-1": 97, "symmetry": "B3g", "relative_intensity": null, "raman_active": true, "kinetic_energy": "Nd 97%"}, {"frequency_cm-1": 97, "symmetry": "B3u (∥ a)", "relative_intensity": 5, "raman_active": false, "kinetic_energy": "Nd 84%"}, {"frequency_cm-1": 102, "symmetry": "Ag", "relative_intensity": null, "raman_active": true, "kinetic_energy": "Nd 68%, Cr 16%, S 16%"}, {"frequency_cm-1": 108, "symmetry": "B2g", "relative_intensity": null, "raman_active": true, "kinetic_energy": "Nd 75%"}, {"frequency_cm-1": 109, "symmetry": "Au", "relative_intensity": null, "raman_active": false, "kinetic_energy": "Nd 46%, Cr 34%, S 20%"}, {"frequency_cm-1": 110, "symmetry": "B2u (∥ b)", "relative_intensity": 4, "raman_active": false, "kinetic_energy": "Nd 40%, Cr 36%, S 23%"}, {"frequency_cm-1": 115, "symmetry": "B3u (∥ a)", "relative_intensity": 20, "raman_active": false, "kinetic_energy": "Nd 48%, S 32%, Cr 20%"}, {"frequency_cm-1": 123, "symmetry": "B1g", "relative_intensity": null, "raman_active": true, "kinetic_energy": "Cr 65%, S 33%"}, {"frequency_cm-1": 126, "symmetry": "B2g", "relative_intensity": null, "raman_active": true, "kinetic_energy": "Nd 91%"}, {"frequency_cm-1": 131, "symmetry": "B3g", "relative_intensity": null, "raman_active": true, "kinetic_energy": "Cr 69%, S 29%"}, {"frequency_cm-1": 134, "symmetry": "B1u (∥ c)", "relative_intensity": 40, "raman_active": false, "kinetic_energy": "Nd 44%, S 35%, Cr 21%"}, {"frequency_cm-1": 142, "symmetry": "B2g", "relative_intensity": null, "raman_active": true, "kinetic_energy": "S 50%, Cr 33%, Nd 17%"}, {"frequency_cm-1": 143, "symmetry": "B1u (∥ c)", "relative_intensity": 3, "raman_active": false, "kinetic_energy": "Nd 73%, S 17%"}, {"frequency_cm-1": 151, "symmetry": "Ag", "relative_intensity": null, "raman_active": true, "kinetic_energy": "S 47%, Nd 32%, Cr 21%"}, {"frequency_cm-1": 152, "symmetry": "B3u (∥ a)", "relative_intensity": 4, "raman_active": false, "kinetic_energy": "Cr 51%, S 44%"}, {"frequency_cm-1": 165, "symmetry": "Ag", "relative_intensity": null, "raman_active": true, "kinetic_energy": "S 55%, Cr 45%"}, {"frequency_cm-1": 186, "symmetry": "B2g", "relative_intensity": null, "raman_active": true, "kinetic_energy": "Cr 51%, S 40%"}, {"frequency_cm-1": 211, "symmetry": "Au", "relative_intensity": null, "raman_active": false, "kinetic_energy": "S 100%"}, {"frequency_cm-1": 211, "symmetry": "B3u (∥ a)", "relative_intensity": 33, "raman_active": false, "kinetic_energy": "S 93%"}, {"frequency_cm-1": 212, "symmetry": "B3g", "relative_intensity": null, "raman_active": true, "kinetic_energy": "S 99%"}, {"frequency_cm-1": 212, "symmetry": "B1u (∥ c)", "relative_intensity": 22, "raman_active": false, "kinetic_energy": "S 91%"}, {"frequency_cm-1": 221, "symmetry": "B1g", "relative_intensity": null, "raman_active": true, "kinetic_energy": "S 85%"}, {"frequency_cm-1": 222, "symmetry": "B2u (∥ b)", "relative_intensity": 26, "raman_active": false, "kinetic_energy": "S 91%"}, {"frequency_cm-1": 227, "symmetry": "Ag", "relative_intensity": null, "raman_active": true, "kinetic_energy": "S 80%"}, {"frequency_cm-1": 236, "symmetry": "B2g", "relative_intensity": null, "raman_active": true, "kinetic_energy": "S 80%, Cr 20%"}, {"frequency_cm-1": 241, "symmetry": "Ag", "relative_intensity": null, "raman_active": true, "kinetic_energy": "S 81%, Cr 18%"}, {"frequency_cm-1": 243, "symmetry": "B2u (∥ b)", "relative_intensity": 100, "raman_active": false, "kinetic_energy": "S 86%", "motion": "stretches Cr–S"}, {"frequency_cm-1": 243, "symmetry": "Au", "relative_intensity": null, "raman_active": false, "kinetic_energy": "S 84%", "motion": "stretches Cr–S"}, {"frequency_cm-1": 253, "symmetry": "B3u (∥ a)", "relative_intensity": 10, "raman_active": false, "kinetic_energy": "S 91%"}, {"frequency_cm-1": 257, "symmetry": "B2g", "relative_intensity": null, "raman_active": true, "kinetic_energy": "S 96%"}, {"frequency_cm-1": 266, "symmetry": "B3g", "relative_intensity": null, "raman_active": true, "kinetic_energy": "S 92%", "motion": "stretches Cr–S"}, {"frequency_cm-1": 267, "symmetry": "B1g", "relative_intensity": null, "raman_active": true, "kinetic_energy": "S 93%", "motion": "stretches Cr–S"}, {"frequency_cm-1": 269, "symmetry": "B1u (∥ c)", "relative_intensity": 4, "raman_active": false, "kinetic_energy": "S 72%, Cr 28%", "motion": "stretches Cr–S"}, {"frequency_cm-1": 277, "symmetry": "B3u (∥ a)", "relative_intensity": 0, "raman_active": false, "kinetic_energy": "S 96%"}, {"frequency_cm-1": 279, "symmetry": "Au", "relative_intensity": null, "raman_active": false, "kinetic_energy": "S 70%, Cr 30%", "motion": "stretches Cr–S"}, {"frequency_cm-1": 282, "symmetry": "B2u (∥ b)", "relative_intensity": 62, "raman_active": false, "kinetic_energy": "S 67%, Cr 33%", "motion": "stretches Cr–S"}, {"frequency_cm-1": 286, "symmetry": "Ag", "relative_intensity": null, "raman_active": true, "kinetic_energy": "S 92%"}, {"frequency_cm-1": 297, "symmetry": "B1u (∥ c)", "relative_intensity": 3, "raman_active": false, "kinetic_energy": "S 97%"}, {"frequency_cm-1": 298, "symmetry": "B3u (∥ a)", "relative_intensity": 47, "raman_active": false, "kinetic_energy": "S 56%, Cr 44%", "motion": "stretches Cr–S"}, {"frequency_cm-1": 300, "symmetry": "B2g", "relative_intensity": null, "raman_active": true, "kinetic_energy": "S 83%, Cr 17%", "motion": "stretches Cr–S"}, {"frequency_cm-1": 300, "symmetry": "B3g", "relative_intensity": null, "raman_active": true, "kinetic_energy": "S 78%, Cr 21%", "motion": "stretches Cr–S"}, {"frequency_cm-1": 302, "symmetry": "B1g", "relative_intensity": null, "raman_active": true, "kinetic_energy": "S 77%, Cr 23%", "motion": "stretches Cr–S"}, {"frequency_cm-1": 308, "symmetry": "B1u (∥ c)", "relative_intensity": 8, "raman_active": false, "kinetic_energy": "S 83%, Cr 17%", "motion": "stretches Cr–S"}, {"frequency_cm-1": 313, "symmetry": "Ag", "relative_intensity": null, "raman_active": true, "kinetic_energy": "S 60%, Cr 40%", "motion": "stretches Cr–S"}, {"frequency_cm-1": 314, "symmetry": "B2g", "relative_intensity": null, "raman_active": true, "kinetic_energy": "S 75%, Cr 24%", "motion": "stretches Cr–S"}, {"frequency_cm-1": 321, "symmetry": "Ag", "relative_intensity": null, "raman_active": true, "kinetic_energy": "S 66%, Cr 34%", "motion": "stretches Cr–S"}, {"frequency_cm-1": 322, "symmetry": "B3u (∥ a)", "relative_intensity": 5, "raman_active": false, "kinetic_energy": "S 91%", "motion": "stretches Cr–S"}, {"frequency_cm-1": 324, "symmetry": "B2g", "relative_intensity": null, "raman_active": true, "kinetic_energy": "S 92%", "motion": "stretches Cr–S"}, {"frequency_cm-1": 327, "symmetry": "B1u (∥ c)", "relative_intensity": 0, "raman_active": false, "kinetic_energy": "S 77%, Cr 23%", "motion": "stretches Cr–S"}, {"frequency_cm-1": 335, "symmetry": "Ag", "relative_intensity": null, "raman_active": true, "kinetic_energy": "S 95%", "motion": "stretches Cr–S"}, {"frequency_cm-1": 351, "symmetry": "B2g", "relative_intensity": null, "raman_active": true, "kinetic_energy": "S 66%, Cr 34%", "motion": "stretches Cr–S"}, {"frequency_cm-1": 355, "symmetry": "B1u (∥ c)", "relative_intensity": 60, "raman_active": false, "kinetic_energy": "S 53%, Cr 47%", "motion": "stretches Cr–S"}, {"frequency_cm-1": 378, "symmetry": "B3u (∥ a)", "relative_intensity": 5, "raman_active": false, "kinetic_energy": "S 54%, Cr 46%", "motion": "stretches Cr–S"}]}, "ground_state": {"method": "r²SCAN", "program": "our DFT code", "energy_above_hull_meV_per_atom": 0, "magnetic_order_without_4f_moments": "antiferromagnetic"}, "notes_on_the_results": {"notes": ["HSE06 gave no electronic permittivity. The response to a field didn't converge with the k-points of our usual mesh, and no finer one was run. So PBEsol stood in for HSE06, with a U of 2.8 eV on Cr. In our tests PBEsol+U's value was 8 to 34% above HSE06's in seven magnets, and 81% in one with a narrow gap, so it doesn't compare well with another crystal's in HSE06.", "The Born charges, as means over directions and each element's atoms, are 4.31 for Nd, 2.45 for Cr and −2.25 for S. A line's dipole needn't follow from the mean Born charges, since their principal values run from 1.36 to 3.72 for Cr and from −3.28 to −1.37 for S.", "The remaining notes are on the crystal's structure and ground state.", "Against the structure on which the magnetic orders were first compared, the lowest one's relaxation strains the crystal by up to 1.1% and shifts atoms by up to 0.05 Å.", "Without a U, the gap in r²SCAN of a compound with moments on an open d shell can be several times too narrow."]}, "run_times": {"this_property": ["Our DFT code, r²SCAN finite-difference Γ-point phonons with their ground state (20 atoms, 120 k-points, spin-polarised): 23 min on 16 vCPUs (AMD EPYC).", "Our DFT code, r²SCAN single point with Berry-phase polarisation, 21 runs (20 atoms, 150 k-points, spin-polarised): 34 s to 1.7 min each on 16 vCPUs (AMD EPYC), summing to 24 min.", "Our DFT code, HSE06 single point (20 atoms, 24 k-points, spin-polarised): 8.5 min on 16 vCPUs (AMD EPYC).", "Our DFT code, HSE06 DFPT permittivity and Born charges with their ground state (20 atoms, 24 k-points, spin-polarised): 63 min on 32 vCPUs (AMD EPYC).", "Our DFT code, PBEsol+U single point, 12 runs (20 atoms, spin-polarised): from 14 s (16 k-points, light settings) to 44 s (24 k-points) on 4 vCPUs (AMD EPYC), summing to 5.7 min.", "Our DFT code, PBEsol+U single point (20 atoms, 120 k-points, spin-polarised): 32 s on 16 vCPUs (AMD EPYC).", "Our DFT code, PBEsol+U search for the lowest filling of the orbitals, 2 runs (20 atoms, 8 k-points, spin-polarised, light settings): 11 to 12 s each on 4 vCPUs (AMD EPYC).", "Our DFT code, PBEsol+U single point with band energies, 2 runs (20 atoms, 120 k-points, spin-polarised): 41 s (bands at 4 k-points) and 92 s (bands at 96 k-points) on 16 vCPUs (AMD EPYC).", "Our DFT code, PBEsol+U DFPT permittivity and Born charges with their ground state (20 atoms, 120 k-points, 1,080-point k-mesh for the field's response in a reduced basis, spin-polarised): 13 min on 32 vCPUs (AMD EPYC).", "Together these used 56 vCPU-hours."]}}